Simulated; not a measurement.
{"formula": "MnPt6Zn5", "space_group": "Cmmm", "property": "altermagnetism and spin splitting", "method": {"name": "r²SCAN", "program": "dft", "known_error": "Its classing of a given order agreed with a second analysis for all 137 antiferromagnets in our tests, so it is as sure as the calculated order and structure."}, "notes": ["The values leave out spin–orbit coupling.", "The remaining notes are on the crystal's structure and ground state.", "r²SCAN can give a metal moments that are too large, or that the real one lacks, and can choose the wrong order."], "structure": {"cell": {"a": 4.039, "b": 12.118, "c": 6.998}, "sites": [["Mn", "2a", 0, 0, 0], ["Pt", "4l", 0, 0.5, 0.2531], ["Pt", "8n", 0, 0.1673, 0.2517], ["Zn", "2d", 0, 0, 0.5], ["Zn", "4i", 0, 0.334, 0], ["Zn", "4j", 0, 0.3339, 0.5]], "relaxed_in": "r²SCAN", "starting_structure": "a calculated one from the Alexandria database"}, "values": {"is_altermagnet": false, "largest_spin_moment_within_a_sphere_μB": 4.05}, "ground_state": {"method": "r²SCAN", "program": "dft", "energy_above_hull_meV_per_atom": 7, "magnetic_order": "antiferromagnetic"}, "notes_on_the_results": {"notes": ["In the calculated order, spins are parallel out to 4.04 Å, and opposed in all of the Mn–Mn pairs at 6.39 Å and in none at 7.00 Å. The real crystal's pattern can be another.", "It isn't an altermagnet, since a translation takes one spin's atoms to the other's, which makes the two spins' bands the same at every k-point. None of the orders that were searched is one."]}}